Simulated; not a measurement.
{"reaction": "Zr(NMe2)3(NiPr2) → ZrH(NMe2)3 + iPrN=CMe2", "what": "β-Hydride elimination from NiPr2 in (diisopropylamido)tris(dimethylamido)zirconium, in the gas", "ligands": {"NMe2": "dimethylamido", "NiPr2": "diisopropylamido"}, "about": "Each species is calculated as one uncharged molecule in vacuum, in its lowest form found, whatever its form in a real solid, liquid or vapour. Molecules are chosen to fill series, and some have never been made.", "series": ["β-Hydride elimination from NiPr2 in M(NMe2)3(NiPr2), in the gas", "β-Hydride elimination from X in Zr(NMe2)3X, in the gas", "β-Hydride elimination from NiPr2 in Zr(NiPr2)Z3, in the gas"], "method": {"program": "The DFT code, in Gaussian basis sets, with all electrons and scalar relativity (X2C).", "structures": "Shapes, conformers and spins were searched with the learned potential OrbMol-v2. The lowest few of each spin were then relaxed in PBE0-D3(BJ), which also gave the harmonic vibrations. That used x2c-TZVPPall on C and H, and the energies' basis on other atoms.", "energies": "Single points on those structures, each with a search for lower electronic states, in x2c-TZVPPall (quadruple zeta from K on) with added diffuse functions, and with no counterpoise correction. Open shells are unrestricted, and so is a singlet where that lowers it. Each species has the spin that is lowest in ωB97M-V, which is the main method. ωB97M(2) is a double hybrid.", "thermal_terms": "An ideal gas at 1 bar, of rigid rotors with PBE0-D3(BJ)'s unscaled harmonic vibrations. The entropy of modes under about 100 cm⁻¹ is damped by Grimme's formula. Only one conformer counts, so entropies and free energies of floppy molecules are rough. All the methods share these terms, and the spin–orbit shift.", "charges_and_bond_orders": "Intrinsic charges and spin populations come from the DFT code's own form of intrinsic atomic orbitals, and bond orders are Wiberg–Mayer indices in similar orbitals.", "spin_orbit_coupling": "Its shift is that of self-consistent two-component PBE0, in a triple-zeta basis with spin–orbit core potentials on heavy atoms. A light degenerate radical has its first-order lowering instead, and a free F, Cl or Br atom has its hydride's shift plus that lowering (an atom's from the DFT code's built-in PBE atom)."}, "check_against_measurements": "This kind of step is unchecked, as the check had no such case. On 16 measured enthalpies of reductive elimination (of H2, CH4, SiH4 or a halogen, mostly from groups 13 and 14), ωB97M-V is off by a mean of 11 kJ/mol (3.7%), and passes the marks that were set beforehand.", "check_of_the_search": "Of 139 random reactions that were searched again, with 2.5 times the effort and other random starts, 0 of 263 species and 2 of 32 saddles came out over 4 kJ/mol lower. The largest fall in a barrier was 41 kJ/mol (13%). The reaction enthalpies moved by a mean of 0.1 kJ/mol (0.04%). That leaves out 1 whose repeat hadn't ended.", "products_less_reactants": {"enthalpy_at_298_K_kJ_per_mol": {"ωB97M-V": 168.0, "PBE0-D3(BJ)": 174.9, "r²SCAN-D4": 166.0, "ωB97M(2)": 171.2}, "agreement": "The 4 values agree on its sign. They span 9 kJ/mol, or 5% of ωB97M-V's.", "its_parts_kJ_per_mol": {"ωB97M-V electronic energy": 186.4, "spin–orbit shift": 0.0, "PBE0-D3(BJ) zero-point energy": -19.2, "heating to 298 K": 0.9}, "PBE0-D3(BJ)_entropy_at_298_K_J_per_mol_K": 198, "ωB97M-V_Gibbs_energy_at_1_bar_kJ_per_mol": {"298 K": 109, "500 K": 67, "700 K": 25}, "D3(BJ)_dispersion's_part_of_PBE0's_value_kJ_per_mol": 38.3}, "barrier": {"path": "One step, in the reactant's spin, in which a hydrogen moves from the ligand's β carbon to the centre, through a four-membered ring. No other mechanism was searched, and one may be faster.", "search": "It's the lowest found in 48 tries with the learned potential OrbMol-v2, refined in PBE0-D3(BJ). It was followed downhill to both sides in PBE0-D3(BJ) too.", "check_against_measurements": "This reaction counts as unchecked, as the check had too few cases like it. A check on 9 measured activation energies (of β-hydride elimination from alkyls of B, Al and Ga, and of the decay of SiH4, Si2H6 and GeH4) missed its marks, as only 5 gave a saddle in PBE0. With ωB97M-V added for such saddles, 9 of the same cases give one, and ωB97M-V is off by a mean of 10 kJ/mol (6.3%), and most on Si2H6, whose saddle lies under its products. Its changes between like molecules are 83% off, and too few are clear for a verdict.", "notes": ["In enthalpy the saddle lies below the separate products, so parting those takes more than this barrier."], "from_the_separate_reactants_to_the_saddle_without_tunnelling": {"enthalpy_at_298_K_kJ_per_mol": {"ωB97M-V": 148.2, "PBE0-D3(BJ)": 154.2, "r²SCAN-D4": 146.2, "ωB97M(2)": 152.7}, "agreement": "The 4 values agree on its sign. They span 8 kJ/mol, or 5% of ωB97M-V's.", "its_parts_kJ_per_mol": {"ωB97M-V electronic energy": 163.9, "spin–orbit shift": 0.0, "PBE0-D3(BJ) zero-point energy": -13.7, "heating to 298 K": -1.9}, "PBE0-D3(BJ)_entropy_at_298_K_J_per_mol_K": -17, "ωB97M-V_Gibbs_energy_at_1_bar_kJ_per_mol": {"298 K": 153, "500 K": 155, "700 K": 156}, "D3(BJ)_dispersion's_part_of_PBE0's_value_kJ_per_mol": -3.2}, "saddle_in_PBE0-D3(BJ)": {"imaginary_wavenumber_cm⁻¹": 187, "breaking": [{"bond": "C–H", "length_Å": 2.081, "order": 0.13}, {"bond": "Zr–N", "length_Å": 2.368, "order": 0.39}], "forming": [{"bond": "Zr–H", "length_Å": 1.967, "order": 0.58}], "moving_hydrogen's_intrinsic_charge_e": -0.35, "centre's_intrinsic_charge_e": 1.29, "atoms_Å": "Zr 0.000 0.000 0.000; C -1.416 -2.153 1.571; N -1.376 -0.730 1.351; C -2.250 -0.025 2.247; H -0.717 -2.677 0.911; H -2.418 -2.568 1.390; H -1.134 -2.422 2.602; H -1.974 -0.184 3.303; H -3.295 -0.356 2.143; H -2.213 1.046 2.048; C -1.130 -1.933 -2.241; N -0.341 -0.793 -1.867; C 0.066 -0.011 -3.005; H -2.022 -1.643 -2.817; H -1.475 -2.477 -1.358; H -0.563 -2.642 -2.866; H 0.720 -0.575 -3.689; H -0.797 0.334 -3.593; H 0.620 0.879 -2.687; C -0.419 3.223 0.085; N -0.833 1.876 -0.186; C -2.174 1.848 -0.724; H -0.462 3.851 -0.820; H -1.068 3.708 0.832; H 0.604 3.234 0.458; H -2.498 0.824 -0.933; H -2.248 2.416 -1.663; H -2.907 2.282 -0.025; C 2.029 -3.431 -0.330; C 2.675 -2.075 -0.113; C 2.944 -1.392 -1.449; N 1.816 -1.299 0.789; C 2.341 -0.335 1.485; C 1.591 0.187 2.676; C 3.789 0.047 1.465; H 1.843 -3.932 0.620; H 1.077 -3.314 -0.852; H 2.672 -4.068 -0.941; H 3.632 -2.234 0.395; H 2.038 -1.392 -2.054; H 3.267 -0.356 -1.330; H 3.721 -1.932 -1.992; H 1.529 1.193 0.329; H 1.718 1.261 2.790; H 0.531 -0.067 2.638; H 2.012 -0.307 3.560; H 4.259 -0.088 0.496; H 3.899 1.085 1.772; H 4.320 -0.573 2.195"}}, "rates": {"method": "Transition-state theory for this one path, with no tunnelling or recrossing. It's capped where the step or its reverse would outrun the collisions of hard spheres 5 Å across. It's the forward rate alone, in the high-pressure limit, so a small molecule at a reactor's pressure can be far slower, and a surface far faster. The rates aren't checked against measurements, and an error of 10 kJ/mol changes one 8-fold at 300 °C. The methods share their entropies, whose error can be tenfold too, and isn't in the spread.", "200 °C": {"log10_of_the_rate_per_s": {"ωB97M-V": -4.1, "PBE0-D3(BJ)": -4.8, "r²SCAN-D4": -3.9, "ωB97M(2)": -4.6}, "spread_across_methods_in_powers_of_ten": 0.9, "in_ωB97M-V": {"set_by": "the saddle", "ΔH_kJ_per_mol": 148, "log10_of_the_prefactor_of_exp(−ΔH/RT)_per_s": 12.2}}, "300 °C": {"log10_of_the_rate_per_s": {"ωB97M-V": -1.1, "PBE0-D3(BJ)": -1.6, "r²SCAN-D4": -0.9, "ωB97M(2)": -1.5}, "spread_across_methods_in_powers_of_ten": 0.7, "in_ωB97M-V": {"set_by": "the saddle", "ΔH_kJ_per_mol": 148, "log10_of_the_prefactor_of_exp(−ΔH/RT)_per_s": 12.4}}, "400 °C": {"log10_of_the_rate_per_s": {"ωB97M-V": 1.0, "PBE0-D3(BJ)": 0.6, "r²SCAN-D4": 1.2, "ωB97M(2)": 0.7}, "spread_across_methods_in_powers_of_ten": 0.6, "in_ωB97M-V": {"set_by": "the saddle", "ΔH_kJ_per_mol": 148, "log10_of_the_prefactor_of_exp(−ΔH/RT)_per_s": 12.5}}}, "species": [{"species": "Zr(NMe2)3(NiPr2)", "name": "(diisopropylamido)tris(dimethylamido)zirconium", "formula": "C12H32N4Zr", "spin": "singlet", "starts_relaxed": {"by the learned potential": 48, "by DFT, until clearly higher": 2}, "in_PBE0-D3(BJ)": {"bonds_to_the_centre": [{"ligand": "NMe2", "count": 3, "distances_Å": {"Zr–N": 2.054}, "bond_order": 0.94, "relaxed_force_constant_N_per_m": 265, "ligand's_intrinsic_charge_e": -0.35}, {"ligand": "NiPr2", "count": 1, "distances_Å": {"Zr–N": 2.047}, "bond_order": 0.96, "relaxed_force_constant_N_per_m": 277, "ligand's_intrinsic_charge_e": -0.31}], "angles_degrees": {"N–Zr–N": [108, 110, 113]}, "centre's_charge_e": {"intrinsic": 1.36, "Bader": 2.38}, "dipole_moment_D": 0.5, "highest_filled_level_eV": -5.56, "orbital_gap_eV": 5.28, "zero_point_energy_kJ_per_mol": 1149.2, "entropy_at_298_K_J_per_mol_K": 715, "strongest_harmonic_infrared_bands_[cm⁻¹,km/mol]": [[984, 341], [1215, 155], [2956, 428], [2962, 350], [2988, 233]], "atoms_Å": "Zr 0.000 0.000 0.000; C -2.446 -0.220 1.603; N -1.022 -0.064 1.780; C -0.650 -0.008 3.165; H -2.707 -0.278 0.538; H -3.011 0.624 2.027; H -2.825 -1.139 2.073; H -0.929 -0.926 3.704; H -1.140 0.829 3.685; H 0.428 0.123 3.273; C -0.792 -1.464 -2.657; N -0.633 -1.520 -1.228; C -1.071 -2.779 -0.682; H -0.199 -2.240 -3.164; H -0.472 -0.495 -3.047; H -1.839 -1.611 -2.960; H -2.129 -2.982 -0.908; H -0.488 -3.623 -1.082; H -0.959 -2.794 0.406; C 0.384 2.221 -2.089; N -0.393 1.779 -0.961; C -1.425 2.722 -0.618; H -0.234 2.339 -2.992; H 0.870 3.192 -1.903; H 1.175 1.503 -2.326; H -2.002 2.374 0.242; H -2.128 2.880 -1.450; H -1.010 3.708 -0.358; C 2.808 -2.499 0.025; C 3.038 -1.045 -0.368; C 3.078 -0.901 -1.884; N 2.026 -0.182 0.220; C 2.491 0.867 1.116; C 3.188 0.325 2.361; C 3.351 1.917 0.420; H 2.809 -2.610 1.110; H 1.839 -2.834 -0.352; H 3.579 -3.152 -0.393; H 4.023 -0.750 0.016; H 2.116 -1.195 -2.312; H 3.280 0.133 -2.170; H 3.850 -1.537 -2.324; H 1.586 1.398 1.472; H 3.415 1.129 3.064; H 2.564 -0.414 2.865; H 4.132 -0.158 2.098; H 2.811 2.359 -0.418; H 3.633 2.715 1.111; H 4.272 1.471 0.037"}}, {"species": "ZrH(NMe2)3", "name": "tris(dimethylamido)hydridozirconium", "formula": "C6H19N3Zr", "spin": "singlet", "starts_relaxed": {"by the learned potential": 32, "by DFT, until clearly higher": 1}, "in_PBE0-D3(BJ)": {"bonds_to_the_centre": [{"ligand": "H", "count": 1, "distances_Å": {"Zr–H": 1.895}, "bond_order": 0.79, "relaxed_force_constant_N_per_m": 138, "ligand's_intrinsic_charge_e": -0.39}, {"ligand": "NMe2", "count": 3, "distances_Å": {"Zr–N": 2.027}, "bond_order": 1.02, "relaxed_force_constant_N_per_m": 295, "ligand's_intrinsic_charge_e": -0.29}], "angles_degrees": {"H–Zr–N": [106], "N–Zr–N": [112]}, "centre's_charge_e": {"intrinsic": 1.26, "Bader": 2.29}, "dipole_moment_D": 2.25, "highest_filled_level_eV": -6.14, "orbital_gap_eV": 5.85, "zero_point_energy_kJ_per_mol": 655.4, "entropy_at_298_K_J_per_mol_K": 526, "strongest_harmonic_infrared_bands_[cm⁻¹,km/mol]": [[569, 270], [977, 373], [1570, 390], [2975, 400], [3013, 220]], "atoms_Å": "Zr 0.000 0.000 0.000; H -0.863 1.528 0.715; C 2.307 0.730 -2.099; N 0.935 0.617 -1.690; C 0.005 1.064 -2.700; H 2.513 0.130 -2.997; H 2.577 1.770 -2.335; H 2.974 0.381 -1.309; H 0.076 0.467 -3.621; H -1.031 0.986 -2.342; H 0.164 2.116 -2.969; C 1.421 -1.821 2.222; N 1.306 -0.637 1.416; C 2.342 0.332 1.683; H 1.364 -1.590 3.295; H 2.378 -2.335 2.051; H 0.622 -2.526 1.987; H 2.207 1.232 1.068; H 3.345 -0.063 1.465; H 2.333 0.666 2.729; C -1.991 -1.968 -1.564; N -1.457 -1.359 -0.378; C -2.120 -1.797 0.829; H -3.058 -1.741 -1.695; H -1.894 -3.063 -1.536; H -1.461 -1.614 -2.451; H -1.702 -1.291 1.711; H -3.193 -1.565 0.816; H -2.011 -2.878 0.992"}}, {"species": "iPrN=CMe2", "name": "N-isopropyl-2-propanimine", "formula": "C6H13N", "smiles": "CC(C)=NC(C)C", "spin": "singlet"}], "run_times": ["search over shapes, conformers and spins, with the learned potential OrbMol-v2, 3 runs (20 to 49 atoms): 51 to 1,137 s each on 4 vCPUs (AMD EPYC).", "PBE0-D3(BJ) relaxations and vibrations, in the DFT code (49 atoms): 851 s on 32 vCPUs (AMD EPYC).", "single points in four functionals, with PBE0's charges and bond orders, in the DFT code, 2 runs (49 atoms): 351 to 393 s each on 32 vCPUs (AMD EPYC, Intel Xeon).", "PBE0-D3(BJ) relaxations and vibrations, in the DFT code (29 atoms): 137 s on 16 vCPUs (AMD EPYC).", "single points in four functionals, with PBE0's charges and bond orders, in the DFT code (29 atoms): 167 s on 16 vCPUs (AMD EPYC).", "PBE0-D3(BJ) relaxations and vibrations, in the DFT code (20 atoms): 37 s on 8 vCPUs (AMD EPYC).", "single points in four functionals, with PBE0's charges and bond orders, in the DFT code (20 atoms): 65 s on 8 vCPUs (AMD EPYC).", "PBE0 single points without and with spin–orbit coupling, in the DFT code, 2 runs (49 atoms): 66 to 77 s each on 16 vCPUs (AMD EPYC).", "PBE0 single points without and with spin–orbit coupling, in the DFT code (29 atoms): 17 s on 8 vCPUs (AMD EPYC).", "PBE0 single points without and with spin–orbit coupling, in the DFT code (20 atoms): 14 s on 4 vCPUs (AMD EPYC).", "search for the saddle point, with the learned potential OrbMol-v2 (49 atoms): 2,633 s on 4 vCPUs (AMD EPYC).", "PBE0-D3(BJ) saddle search and vibrations, in the DFT code (49 atoms): 1,184 s on 32 vCPUs (Intel Xeon)."]}